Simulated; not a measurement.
{"formula": "Ca3PN", "space_group": "Pm-3m", "property": "band gap under pressure", "method": {"name": "r²SCAN, from cells of slightly less and more volume with the shape and atoms relaxed, at 0 K", "program": "dft", "known_error": "In our tests of r²SCAN on nine mostly stiff crystals without moments, the gap's dE/d ln V was on average 1.0 eV from the measured one and its dE/dP 7 meV per GPa, though a soft crystal's error per GPa can be many times that."}, "notes": ["The remaining notes are on the crystal's structure and ground state.", "A real form can lie above another if it is made at high pressure or temperature. DFT can also misrank two forms, as r²SCAN puts rutile above anatase, and hcp Co above bcc.", "The gap in r²SCAN is typically 20 to 30% too narrow, by our tests."], "caution": "The crystal's structure or ground state is in some doubt; see the notes after the results.", "values": {"gap_slope_with_pressure_meV_per_GPa": -25.0, "gap_slope_with_log_volume_eV": 1.72, "least_direct_gap_slope_with_log_volume_eV": 1.72, "hydrostatic_bulk_modulus_GPa": 68.7}, "structure": {"cell": {"a": 4.699}, "sites": [["Ca", "3c", 0, 0.5, 0.5], ["P", "1a", 0, 0, 0], ["N", "1b", 0.5, 0.5, 0.5]], "relaxed_in": "r²SCAN", "starting_structure": "a calculated one from the Materials Project"}, "ground_state": {"method": "r²SCAN", "program": "dft", "energy_above_hull_meV_per_atom": 28, "band_gap_eV": 1.14, "magnetic_order": "none"}, "notes_on_the_results": {"notes": ["With 2% less and more volume (steps of 0.02 in ln V), and the shape and atoms relaxed, the pressure changes by +1.43 and −1.32 GPa, which is a bulk modulus of 68.7 GPa.", "The r²SCAN gap changes by −36 meV when squeezed and by +33 meV when stretched, so dE/d ln V is 1.72 eV and dE/dP is −25.0 meV per GPa.", "The gap stays direct, so the least direct gap has nearly the same slope.", "The remaining notes are on the crystal's structure and ground state.", "The crystal lies 28 meV per atom above another structure of this formula, one built by analogy with a form of Ca₃AsN, in space group Pnma."]}, "run_times": {"this_property": ["r²SCAN relaxation in a fixed cell, 3 runs (5 atoms, 500 k-points, 1 step): 6 s each on 4 vCPUs, summing to 18 s.", "r²SCAN single point with band energies, 3 runs (5 atoms, 5×5×5 k-mesh, bands at 19 k-points): 4 to 5 s each on 4 vCPUs (AMD EPYC), summing to 13 s.", "Together these used 2.1 vCPU-minutes."]}}